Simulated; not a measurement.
{"material": "amorphous SiO₂/largely crystalline HfO₂ with an oxide layer of 75% Th and 25% B", "family": "dipole layers between amorphous silica and largely crystalline hafnia", "design": {"dopant": "B", "codopant": "Th", "share": 75}, "added_cations_1e14_per_cm2": {"B": 1.81, "Th": 5.44}, "method": "Learned potentials made this structure. NEP89 quenched the two films, and PET-MAD relaxed them, and then, with every mass set to 25 u, melted the middle of the stack at 5000 K, held it at 3200 K for 4.5 ps, cooled it to 1400 K in 9 ps and then to 100 K, and relaxed it. r²SCAN at 500 eV (PAW, Γ point, dipole correction) then relaxed it for up to 12 steps, towards 0.12 eV/Å. Atoms tagged 0 stayed where the potentials put them, and those tagged 2 moved as one body. The undoped stacks' and crystalline oxides' values were calculated beforehand in the DFT code, with the same PAW files. A threshold shift is the vacuum step of a blank, which is the same stack with a layer of HfO₂, less this stack's.", "check_against_measurements": "This method missed its check: for six elements, differences between mean shifts were 0.32 V off, where 0.25 was allowed and predicting no change gives 0.44. That supports a large change's direction, and not its size. The other quantities are unchecked. No measured shift was compared for B. No measured shift was compared for Th.", "limits": "There is no silicon channel, gate metal or fixed charge, and the layer was put at the interface by hand. The potentials have no explicit long-range electrostatics. PET-MAD's energies favour large dipoles more than r²SCAN's do, so it probably exaggerates differences between layers. The slab's free faces can set its gap. The melt's height is fixed by an assumed volume for each oxide, which the added thickness mostly repeats.", "note": "This is one small glass. Its step scatters from glass to glass by 0.6 to 1.2 V, depending on the layer, so only the mean of many is a prediction. A state's shares are as the DFT code divides it among the atoms, and another division would give other shares.", "zero_of_the_shifts": "The blank only adds HfO₂ to HfO₂, which should shift nothing, yet its vacuum step lies 0.26 ± 0.05 V from that of the stack with no layer, for an unknown cause. So the zero of these shifts is unsure by about that much, and those from the blank were mostly more negative than the measured ones.", "threshold_shift_of_all_cells_V": {"mean": -0.376, "standard_error": 0.064, "cells": 128, "mean_from_the_stack_with_no_layer": -0.111}, "r2SCAN": {"vacuum_step_hafnia_less_silica_eV": -1.415, "slab_gap_eV": 3.521, "highest_filled_state_shares": {"O": 0.94, "Si": 0.01, "Hf": 0.02, "Th": 0.02, "B": 0.0}, "lowest_empty_state_shares": {"O": 0.43, "Si": 0.0, "Hf": 0.57, "Th": 0.0, "B": 0.0}, "threshold_shift_V": -0.078, "largest_force_left_eV_per_angstrom": 0.087, "dopants": {"B": {"effective_coordination_number": 2.98, "oxygen_bond_angstrom": 1.371, "share_of_its_oxygens_on_Si": 0.17, "share_of_its_oxygens_on_Hf": 0.33}, "Th": {"effective_coordination_number": 5.01, "oxygen_bond_angstrom": 2.31, "share_of_its_oxygens_on_Si": 0.15, "share_of_its_oxygens_on_Hf": 0.69}}, "Si_O_Si_bridges": 43, "oxygens_on_one_Si": 10, "O_O_bonds": 0}, "HSE06_on_that_structure": {"vacuum_step_hafnia_less_silica_eV": -1.557, "slab_gap_eV": 4.49}, "structure_from_the_learned_potentials": {"cell_angstrom": [10.5, 10.5, 30.0], "elements": "O Si Si O O Si Si O O Si O O Si O O O O O Si O O O O O O O O O Si O O Si O O O Si Si O O O Si O O O Si O O Si O O Si Si Si O Si O O O O Si O O Si Si Si O Si Si O O O O Hf Hf O Hf Hf O O O Hf Hf O O O O O O O O O O Hf O O O Hf Hf Hf O O O O O O Hf O Hf O O O O O O O O O Hf Hf Hf O O O Hf O O O Hf O O Hf Hf Hf O O Hf O O Hf O O Hf O Hf O Th O Th Th O Th O B O O O O Th O O O Th O O O O B", "tags": "10001011111010010011000010101010111011110000100001011100011010100010011012111211221212221212222112122111222112121122222121111112121121222211112211111111111111111111111", "positions_angstrom": [[0.144, 0.203, 10.154], [2.773, 7.508, 6.323], [5.548, 6.995, 7.128], [3.584, 1.217, 8.068], [2.286, 1.796, 10.174], [3.217, 6.475, 8.834], [10.155, 5.071, 10.881], [0.679, 1.908, 12.193], [3.882, 10.201, 10.04], [3.901, 9.999, 11.646], [8.277, 2.47, 9.516], [2.497, 7.604, 7.923], [1.288, 0.905, 11.071], [8.548, 8.969, 6.166], [0.393, 4.509, 6.902], [7.301, 9.523, 12.462], [6.854, 7.806, 7.64], [10.115, 5.268, 9.265], [3.7, 1.25, 9.606], [4.103, 8.463, 12.087], [9.142, 8.653, 8.736], [6.147, 5.694, 6.366], [2.276, 0.732, 5.936], [8.913, 0.657, 7.703], [1.08, 4.434, 11.31], [10.33, 0.14, 5.558], [8.627, 7.568, 14.966], [8.212, 4.478, 7.609], [9.53, 4.861, 16.358], [4.796, 1.503, 5.786], [9.061, 4.011, 11.458], [2.027, 4.667, 6.856], [2.945, 6.857, 10.359], [7.543, 1.748, 11.994], [4.924, 2.182, 10.034], [0.05, 9.358, 9.156], [5.295, 3.742, 9.798], [2.319, 10.449, 12.021], [5.203, 0.368, 12.087], [9.488, 0.444, 15.838], [6.69, 4.342, 7.066], [7.545, 0.778, 5.442], [4.416, 7.71, 6.171], [2.776, 3.269, 6.446], [6.839, 0.285, 11.621], [5.593, 3.934, 8.209], [2.401, 5.958, 5.888], [9.656, 5.201, 7.718], [9.346, 6.672, 7.107], [6.561, 3.906, 10.88], [8.824, 0.057, 6.171], [1.454, 3.4, 12.512], [0.245, 7.895, 11.701], [0.686, 8.272, 10.172], [1.202, 10.078, 6.263], [2.55, 5.073, 8.344], [4.798, 6.534, 8.488], [9.904, 6.504, 11.602], [3.07, 3.161, 12.73], [6.364, 1.635, 6.199], [4.295, 4.682, 10.573], [6.475, 1.238, 7.781], [7.916, 2.991, 11.017], [3.366, 1.736, 6.553], [7.773, 1.135, 8.765], [0.888, 9.844, 7.854], [3.089, 7.184, 11.901], [8.456, 7.984, 7.431], [6.737, 3.186, 5.954], [1.38, 1.616, 15.37], [7.225, 0.175, 10.001], [1.851, 8.677, 5.67], [4.988, 4.691, 12.566], [4.49, 2.124, 24.132], [4.663, 7.95, 14.984], [1.044, 3.757, 20.453], [1.202, 7.046, 20.686], [2.739, 0.976, 24.556], [8.178, 4.107, 15.9], [3.061, 8.046, 17.243], [2.736, 10.042, 23.029], [6.242, 10.04, 23.027], [4.487, 10.145, 18.419], [4.489, 3.377, 22.55], [0.753, 5.543, 19.467], [6.242, 8.668, 24.497], [9.74, 8.666, 24.508], [8.0, 8.629, 22.545], [2.767, 10.266, 20.924], [2.737, 6.228, 24.557], [6.385, 9.786, 20.898], [4.49, 0.653, 22.741], [9.737, 4.787, 23.033], [7.989, 5.905, 22.737], [6.24, 0.975, 24.555], [5.876, 4.719, 20.87], [5.745, 5.918, 19.009], [4.489, 7.375, 24.129], [4.331, 3.47, 20.372], [0.981, 8.629, 22.545], [7.992, 3.379, 22.548], [1.119, 0.615, 18.19], [2.084, 8.162, 19.407], [10.35, 2.135, 20.284], [0.988, 0.656, 22.74], [2.736, 4.788, 23.035], [4.488, 5.902, 22.742], [0.084, 1.773, 16.945], [6.534, 9.783, 15.668], [6.241, 3.417, 24.503], [8.86, 1.678, 18.158], [7.991, 0.656, 22.737], [9.812, 7.448, 20.47], [9.588, 4.46, 20.931], [0.988, 3.378, 22.553], [2.735, 8.668, 24.497], [6.239, 6.227, 24.556], [7.991, 2.123, 24.131], [6.239, 4.789, 23.032], [2.868, 3.216, 14.864], [4.49, 8.627, 22.545], [6.412, 1.622, 17.138], [7.395, 7.004, 19.73], [8.151, 8.829, 20.316], [4.701, 4.156, 18.581], [2.725, 4.871, 20.972], [6.084, 5.844, 17.111], [7.991, 7.375, 24.128], [4.227, 7.189, 19.178], [9.735, 3.415, 24.507], [7.771, 0.228, 16.967], [1.046, 0.532, 20.107], [0.986, 7.376, 24.13], [7.676, 4.299, 18.993], [9.736, 6.223, 24.558], [9.739, 10.037, 23.031], [9.739, 0.972, 24.558], [0.987, 5.904, 22.742], [4.67, 0.063, 20.24], [9.806, 10.063, 20.841], [2.571, 9.544, 14.86], [9.032, 5.791, 19.396], [2.739, 3.418, 24.508], [0.988, 2.122, 24.135], [9.261, 5.983, 17.518], [4.327, 10.227, 16.209], [5.563, 1.857, 20.24], [0.613, 10.211, 14.248], [2.654, 7.032, 15.251], [0.438, 8.086, 15.212], [5.984, 3.732, 16.419], [7.944, 9.569, 18.542], [3.169, 7.814, 18.575], [1.643, 7.574, 12.529], [3.989, 1.905, 15.921], [1.066, 3.852, 13.98], [3.045, 4.935, 15.812], [6.685, 7.971, 14.009], [0.082, 3.758, 16.976], [3.55, 6.054, 12.95], [10.295, 5.852, 15.269], [8.041, 2.515, 20.084], [2.481, 2.34, 20.11], [6.308, 6.046, 12.934], [10.119, 9.103, 12.526], [5.018, 3.765, 14.318], [9.898, 7.178, 15.162]]}, "structure_after_r2SCAN": {"cell_angstrom": [10.5, 10.5, 30.0], "elements": "O Si Si O O Si Si O O Si O O Si O O O O O Si O O O O O O O O O Si O O Si O O O Si Si O O O Si O O O Si O O Si O O Si Si Si O Si O O O O Si O O Si Si Si O Si Si O O O O Hf Hf O Hf Hf O O O Hf Hf O O O O O O O O O O Hf O O O Hf Hf Hf O O O O O O Hf O Hf O O O O O O O O O Hf Hf Hf O O O Hf O O O Hf O O Hf Hf Hf O O Hf O O Hf O O Hf O Hf O Th O Th Th O Th O B O O O O Th O O O Th O O O O B", "tags": "10001011111010010011000010101010111011110000100001011100011010100010011012111211221212221212222112122111222112121122222121111112121121222211112211111111111111111111111", "positions_angstrom": [[0.144, 0.192, 10.158], [2.773, 7.508, 6.323], [5.548, 6.995, 7.128], [3.584, 1.217, 8.068], [2.292, 1.765, 10.156], [3.217, 6.475, 8.834], [10.197, 5.052, 10.881], [0.711, 1.875, 12.196], [3.945, 10.199, 10.02], [3.951, 9.981, 11.622], [8.294, 2.466, 9.504], [2.497, 7.604, 7.923], [1.306, 0.879, 11.065], [8.548, 8.969, 6.166], [0.393, 4.509, 6.902], [7.37, 9.524, 12.446], [6.854, 7.806, 7.64], [10.115, 5.268, 9.265], [3.719, 1.247, 9.604], [4.151, 8.443, 12.038], [9.142, 8.653, 8.736], [6.147, 5.694, 6.366], [2.276, 0.732, 5.936], [8.913, 0.657, 7.703], [1.113, 4.396, 11.316], [10.33, 0.14, 5.558], [8.865, 7.566, 14.934], [8.212, 4.478, 7.609], [9.719, 4.811, 16.267], [4.796, 1.503, 5.786], [9.087, 4.006, 11.455], [2.027, 4.667, 6.856], [2.935, 6.845, 10.355], [7.575, 1.745, 11.993], [4.929, 2.193, 10.041], [0.05, 9.358, 9.156], [5.308, 3.744, 9.794], [2.364, 10.42, 11.992], [5.243, 0.352, 12.088], [9.677, 0.44, 15.818], [6.69, 4.342, 7.066], [7.545, 0.778, 5.442], [4.416, 7.71, 6.171], [2.776, 3.269, 6.446], [6.876, 0.278, 11.619], [5.593, 3.934, 8.209], [2.401, 5.958, 5.888], [9.656, 5.201, 7.718], [9.346, 6.672, 7.107], [6.595, 3.896, 10.86], [8.824, 0.057, 6.171], [1.519, 3.351, 12.506], [0.302, 7.882, 11.691], [0.708, 8.262, 10.151], [1.202, 10.078, 6.263], [2.55, 5.073, 8.344], [4.798, 6.534, 8.488], [9.964, 6.489, 11.603], [3.135, 3.086, 12.658], [6.364, 1.635, 6.199], [4.348, 4.733, 10.55], [6.475, 1.238, 7.781], [7.951, 2.981, 11.009], [3.366, 1.736, 6.553], [7.773, 1.135, 8.765], [0.888, 9.844, 7.854], [3.142, 7.164, 11.889], [8.456, 7.984, 7.431], [6.737, 3.186, 5.954], [1.589, 1.554, 15.378], [7.233, 0.174, 9.994], [1.851, 8.677, 5.67], [5.143, 4.725, 12.512], [4.704, 2.087, 24.077], [4.845, 7.952, 14.934], [1.254, 3.734, 20.384], [1.442, 7.003, 20.652], [2.953, 0.939, 24.501], [8.386, 4.033, 15.795], [3.316, 7.952, 17.226], [2.951, 10.005, 22.974], [6.456, 10.003, 22.972], [4.68, 10.099, 18.394], [4.704, 3.34, 22.495], [0.995, 5.524, 19.394], [6.456, 8.63, 24.442], [9.954, 8.629, 24.453], [8.215, 8.592, 22.49], [2.954, 10.241, 20.883], [2.951, 6.191, 24.502], [6.606, 9.761, 20.852], [4.704, 0.616, 22.686], [9.951, 4.75, 22.978], [8.203, 5.868, 22.682], [6.455, 0.938, 24.5], [6.14, 4.631, 20.82], [6.089, 5.828, 18.903], [4.703, 7.338, 24.074], [4.546, 3.447, 20.301], [1.195, 8.592, 22.49], [8.206, 3.342, 22.493], [1.295, 0.589, 18.191], [2.476, 8.033, 19.44], [10.535, 2.141, 20.276], [1.203, 0.619, 22.685], [2.95, 4.751, 22.98], [4.702, 5.865, 22.687], [0.287, 1.752, 16.922], [6.738, 9.754, 15.654], [6.455, 3.38, 24.448], [9.071, 1.65, 18.143], [8.206, 0.619, 22.682], [10.085, 7.48, 20.331], [9.811, 4.489, 20.879], [1.202, 3.341, 22.498], [2.949, 8.631, 24.442], [6.453, 6.19, 24.501], [8.206, 2.086, 24.076], [6.453, 4.752, 22.977], [3.047, 3.133, 14.786], [4.704, 8.59, 22.49], [6.619, 1.611, 17.135], [7.666, 6.967, 19.668], [8.366, 8.794, 20.259], [4.98, 4.084, 18.51], [2.94, 4.852, 20.924], [6.328, 5.78, 16.998], [8.205, 7.338, 24.073], [4.628, 7.152, 19.089], [9.949, 3.378, 24.452], [7.972, 0.227, 16.945], [1.225, 0.534, 20.098], [1.2, 7.339, 24.075], [7.926, 4.322, 18.908], [9.95, 6.186, 24.502], [9.954, 10.0, 22.976], [9.953, 0.935, 24.503], [1.201, 5.866, 22.686], [4.87, 0.009, 20.205], [9.999, 10.056, 20.806], [2.769, 9.505, 14.845], [9.318, 5.796, 19.294], [2.953, 3.38, 24.453], [1.202, 2.085, 24.08], [9.462, 5.968, 17.403], [4.51, 10.169, 16.161], [5.737, 1.813, 20.209], [0.792, 10.141, 14.255], [2.866, 6.956, 15.248], [0.669, 8.029, 15.246], [6.146, 3.667, 16.299], [8.141, 9.551, 18.506], [3.519, 7.728, 18.55], [1.701, 7.556, 12.515], [4.233, 1.866, 15.826], [1.187, 3.775, 13.996], [3.31, 4.831, 15.754], [6.889, 7.961, 14.038], [0.268, 3.736, 16.956], [3.642, 6.04, 12.924], [10.493, 5.795, 15.179], [8.199, 2.522, 20.018], [2.687, 2.331, 20.063], [6.437, 6.071, 12.901], [10.204, 9.094, 12.527], [5.186, 3.7, 14.179], [10.119, 7.133, 15.138]]}, "run_times": ["melt and quench of 2 cells with the learned potential PET-MAD, 64 runs (167 atoms): 2,367 to 5,486 s each on 4 vCPUs (AMD EPYC, Intel Xeon).", "r²SCAN relaxation, 128 runs (167 atoms): 151 to 1,305 s each on 16 vCPUs (AMD EPYC, Intel Xeon).", "HSE06 single point, 4 runs (167 atoms): 779 to 1,494 s each on 16 vCPUs (AMD EPYC, Intel Xeon)."]}